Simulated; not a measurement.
{"formula": "Ca2Pt4CuGe3", "space_group": "P-4m2", "property": "electric field gradients and quadrupole couplings", "method": {"name": "r²SCAN", "program": "our DFT code", "known_error": "In our tests on 74 crystals, 83 quadrupole couplings of various elements lay typically 10% from the measured ones, and within 25% four times in five, though small ones can be far off."}, "notes": ["The gradients are for atoms at rest. Vzz is the tensor's principal value of largest size. A coupling is the size of eQVzz/h, for the isotope's tabulated quadrupole moment Q (Stone, IAEA, INDC(NDS)-0833, 2021). A site's number counts its element's sites in the structure's order. The gradients are calculated with harder PAW data than usual, which can change the gradients at elements other than Pt by about a tenth.", "Spin–orbit coupling is left out, which can move the gradients at and beside Pt. In our tests it moved some heavy elements' by next to nothing, and Bi's in Bi₂Se₃ by over half."], "caution": "Some of these results are doubtful; see the notes after them.", "structure": {"cell": {"a": 4.163, "c": 10.534}, "sites": [["Ca", "2g", 0, 0.5, 0.257], ["Pt", "1a", 0, 0, 0], ["Pt", "1b", 0.5, 0.5, 0], ["Pt", "2g", 0, 0.5, 0.6348], ["Cu", "1c", 0.5, 0.5, 0.5], ["Ge", "1d", 0, 0, 0.5], ["Ge", "2g", 0, 0.5, 0.8643]], "relaxed_in": "r²SCAN", "starting_structure": "a calculated one from the Alexandria database"}, "values": {"sites": {"Ca": {"Vzz_1e21_V_per_m2": 1.09, "asymmetry": 0.08, "isotope": "43Ca", "quadrupole_coupling_size_MHz": 1.08, "highest_NQR_line_MHz": 0.231}, "Cu": {"Vzz_1e21_V_per_m2": -0.17, "asymmetry": 0.0, "isotope": "63Cu", "quadrupole_coupling_size_MHz": 0.903, "highest_NQR_line_MHz": 0.451}, "Ge1": {"Vzz_1e21_V_per_m2": -3.35, "asymmetry": 0.0, "isotope": "73Ge", "quadrupole_coupling_size_MHz": 15.9, "highest_NQR_line_MHz": 2.65}, "Ge2": {"Vzz_1e21_V_per_m2": -5.4, "asymmetry": 0.13, "isotope": "73Ge", "quadrupole_coupling_size_MHz": 25.6, "highest_NQR_line_MHz": 4.26}}}, "ground_state": {"method": "r²SCAN", "program": "our DFT code", "energy_above_hull_meV_per_atom": 4, "magnetic_order": "none"}, "notes_on_the_results": {"notes": ["At Pt2, a coarser mesh of k-points changes the gradient by 6%.", "By Löwdin's projections, Pt1's d orbitals hold 8.99 electrons, and dxy + dx²−y² − (dxz + dyz)/2 − dz² is −0.06, with z along the axis of Vzz; Pt2's d orbitals hold 9.00 electrons, and dxy + dx²−y² − (dxz + dyz)/2 − dz² is −0.04, with z along the axis of Vzz; Pt3's d orbitals hold 9.09 electrons, and dxy + dx²−y² − (dxz + dyz)/2 − dz² is −0.13, with z along the axis of Vzz. These counts move charge from anions to cations, so they compare only between sites with like neighbours, and to about 0.03 electron. A positive imbalance makes Vzz more positive, but uneven p orbitals, which aren't counted, often outweigh it.", "The gradient at Pt1, Pt2 and Pt3 is what is left of large parts that cancel. In our repeats of gradients over 0.3 × 10²¹ V/m² that passed our other checks, our DFT code's and VASP's sizes differed by over a quarter at 3 of 36 sites of Pd and 12 of 55 of Pt.", "At Ca, Cu, Ge1 and Ge2, a coarser mesh of k-points may change the gradient by up to a quarter, or by 0.04 × 10²¹ V/m² where it is small."]}, "run_times": {"this_property": ["Our DFT code, r²SCAN single point with electric field gradients (10 atoms, 2,250 k-points, 800 eV cutoff): 2.0 min on 16 vCPUs (AMD EPYC).", "Our DFT code, r²SCAN single point with electric field gradients (10 atoms, 968 k-points, 800 eV cutoff): 3.1 min on 4 vCPUs (AMD EPYC).", "Our DFT code, r²SCAN single point (10 atoms, 486 k-points): 54 s on 4 vCPUs (AMD EPYC).", "Together these used 48 vCPU-minutes."]}}